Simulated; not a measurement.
{"formula": "Ca4Al6WO16", "space_group": "I-43m", "property": "relaxed structure and ground state", "method": {"name": "r²SCAN0", "program": "dft", "in_general": "The crystal is relaxed with density functional theory in a plane-wave PAW code, using r²SCAN0, a hybrid of r²SCAN with a quarter of exact exchange, with spin. DFT starts from a learned potential's guess (PET-MAD or PET-OMat) where that lies near the starting structure, and from the starting structure too where the guess goes far. A few collinear magnetic orders are tried wherever a moment survives, and the relaxation keeps the starting symmetry unless such an order lowers it. All this is at 0 K, for perfectly ordered crystals, without zero-point energy, spin–orbit coupling, a Hubbard U or long-range dispersion forces. Here r²SCAN relaxes each crystal first and searches its magnetic orders. r²SCAN0 then relaxes it again on a coarser k-mesh, and its energy is corrected to the usual mesh by the change that r²SCAN shows between the two. In HSE06, where we tested it, that leaves an error of about 2 meV per atom in an insulator, and up to 20 in a metal. Where both functionals give a crystal no moments and a gap of over 0.15 eV, and r²SCAN shows that the coarser mesh displaces its structure, that is corrected in the same way."}, "structure": {"cell": {"a": 9.324}, "sites": [["Ca", "8c", 0.2495, 0.2495, 0.2495], ["Al", "12d", 0.25, 0.5, 0], ["W", "2a", 0, 0, 0], ["O", "8c", 0.109, 0.109, 0.109], ["O", "24g", 0.1548, 0.1548, 0.5396]], "relaxed_in": "r²SCAN0", "starting_structure": "a calculated one from the Materials Project", "before_relaxation": {"space_group": "I-43m", "cell": {"a": 9.46}, "sites": [["Ca", "8c", 0.249, 0.249, 0.249], ["Al", "12d", 0.25, 0.5, 0], ["W", "2a", 0, 0, 0], ["O", "8c", 0.1104, 0.1104, 0.1104], ["O", "24g", 0.1534, 0.1534, 0.5437]]}}, "values": {"volume_Å3_per_atom": 15.01, "density_g_per_cm3": 3.12, "formation_energy_eV_per_atom": -3.206, "band_gap_eV": 6.55, "least_direct_gap_eV": 6.55, "magnetic_order": "none"}, "notes_on_the_results": {"notes": ["Relaxed Ca₄Al₆WO₁₆: space group I-43m, 27 atoms in the primitive cell, 15.01 Å³ per atom, 3.12 g/cm³", "Neighbours: Ca has 7 O (1 at 2.27, 3 at 2.33 and 3 at 2.98 Å). Al has 4 O at 1.73 Å [AlO₄ tetrahedron, angles 105 to 118°]. W has 4 O at 1.76 Å [WO₄ tetrahedron]. O1 has 1 W at 1.76 Å and 1 Ca at 2.27 Å. O2 has 2 Al at 1.73 Å (144° apart) and 2 Ca at 2.33 and 2.98 Å. The shortest Ca–Al distance is 3.30 Å and Al–Al 3.30 Å.", "Formation energy: −3.206 eV per atom, from fcc Ca (space group Fm-3m), fcc Al (space group Fm-3m), bcc W (space group Im-3m) and O₂ molecules.", "Magnetism: no moments.", "r²SCAN had relaxed the crystal to 15.20 Å³ per atom.", "Band gap (r²SCAN0): 6.55 eV, direct, at Γ. On this structure r²SCAN's gap is 4.49 eV, and direct."]}, "run_times": {"this_calculation": ["The learned potential PET-MAD, first guess at the structure, which DFT may not use (27 atoms): 17 s on 4 vCPUs (AMD EPYC).", "r²SCAN single point, 4 runs (27 atoms): from 6 s (2×2×2 k-mesh) to 27 s (5×5×5 k-mesh) on 4 vCPUs (AMD EPYC), summing to 79 s.", "r²SCAN relaxation (27 atoms, 3×3×3 k-mesh, 5 steps): 23 s on 4 vCPUs (AMD EPYC).", "r²SCAN0 relaxation (27 atoms, 2×2×2 k-mesh, 5 steps): 18 s on 16 vCPUs (AMD EPYC).", "r²SCAN single point with band energies (27 atoms, 3×3×3 k-mesh, bands at 22 k-points): 25 s on 16 vCPUs (Intel Xeon).", "r²SCAN single point with band energies (27 atoms, 3×3×3 k-mesh, bands at 2 k-points): 17 s on 4 vCPUs (AMD EPYC).", "r²SCAN0 single point (27 atoms, 3×3×3 k-mesh): 19 s on 16 vCPUs (AMD EPYC).", "Together these used 26 vCPU-minutes."]}}